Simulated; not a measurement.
{"material": "rutile TiO₂ with 2 Sc for Ti and 1 O vacancy in 8 formula units, in the lowest arrangement found, as a (110) film at −2% biaxial strain", "wanted": "its permittivity, soft modes and gap, as a capacitor's dielectric", "series": ["rutile TiO₂ with 2 M for Ti and 1 O vacancy in 8 formula units, in the lowest arrangement found, as a (110) film at −2% biaxial strain: M changes", "rutile TiO₂ with 2 Sc for Ti and 1 O vacancy in 8 formula units, in the lowest arrangement found, as a (hkl) film at −2% biaxial strain: the film's plane changes", "rutile TiO₂ with 2 Sc for Ti and 1 O vacancy in 8 formula units, in the lowest arrangement found, as a (110) film under biaxial strain: the strain changes"], "method": "Plane-wave PAW DFT in VASP 6.6.1 (a patched build, r10), at 0 K and without spin, in a neutral periodic cell, Ti₆Sc₂O₁₅. It has a cutoff of 600 eV, mostly the GW potentials, a correction for Pulay stress, and 16 k-points, moved a quarter of a step off Γ. The learned potential PET-MAD relaxed all 16 distinct arrangements of the added and missing atoms, and the film keeps the stress-free cell's. It then searched for distortions from 33 shaken starts, and PBEsol relaxed its lowest minimum. The arrangements had two searches, of which the second and longer favoured symmetric ones, and replaced the first only if PBEsol put it 3 meV per formula unit lower. As the cell repeats, its added Sc atoms form endless sheets of sites under 4.7 Å apart. Each functional relaxed the atoms and the lattice itself, and went on downhill wherever a vibration at Γ was unstable, alone or with a strain, whose stiffness was taken from the learned potential. So only distortions with this cell's period were tried. The film is a bulk cell with no surfaces, which can stretch and shear out of its plane. Its strain is counted from the stress-free cell's lattice in the same functional, with the shear that its dopants' order gives it, and is positive in tension. Force constants are by central differences: along all 66 directions in PBEsol, and along the soft and polar ones (11 in r²SCAN+rVV10 and 12 in the LDA) in the others, with PBEsol's between the rest. Optical permittivities and Born charges are by perturbation theory, which VASP doesn't have for meta-GGAs. So each permittivity that is labelled r²SCAN+rVV10 has that functional's structure and forces, but PBEsol's optical part and Born charges on that structure. For fields of 1 MV/cm, the atoms are relaxed at fixed strain under the field's forces on their zero-field Born charges, with the symmetry that the field leaves. Gaps are on a finer mesh through Γ. A hybrid's is for the r²SCAN+rVV10 structure, as PBEsol's gap there plus the hybrid's change from it on a coarse mesh. The dielectric-dependent hybrid is PBE0 with its share of exact exchange set to 1 over PBEsol's mean optical permittivity there.", "definitions": "Permittivities are relative and at fixed strain, for one domain with classical ions at 0 K, and have no part from moving walls, hopping defects or carriers. a, b and c are the conventional axes of the ideal rutile structure, as this cell deforms them. Where it shears them, values along a, b and c are along the three perpendicular directions that lie nearest to them. A mean is a third of the trace. A numerical range is for every force constant being 0.1 eV/Å² stiffer or softer, and a permittivity is given as over a value where a direction that carries a dipole is too flat to resolve. The permittivity between two fields is the change in electric displacement over the change in field, each applied to the relaxed cell. An axis's soft mode is the lowest transverse vibration that gives at least a tenth of the ions' permittivity along it, or else the one that gives most. Where several give about a tenth, a slight change in the forces can change which that is. Even with no strain, a film's plane can split equal vibrations, and so their share. A negative frequency is an imaginary one. A polar distortion is one that allows a polarisation which the ions on their ideal sites wouldn't, and may be only a dopant's off-centring. Shifts are from the nearest ideal sites, less the anions' mean shift. Their polarisation has no part from the electrons, and includes that of the atoms that move around a dopant or vacancy, which isn't ferroelectricity. Space groups hold within 0.012 Å, and coordinations are Hoppe's effective ones. A cell's framework is the bonds of the cations on Ti's sites, up to 1.3 times each one's mean length. The cell counts as its phase while it keeps most of the ideal framework's bonds, gains few others, and keeps roughly its shape, so it may be tilted, distorted, or rebuilt around a dopant.", "known_errors": ["Against measurements, where the first method is judged by marks that were set beforehand. In these checks alone, a cell with any polar distortion counts as having a 1/ε of 0, since none of the measured crystals is ferroelectric.", "1/ε of rutile, anatase, SnO₂ and GeO₂ at room temperature, in r²SCAN+rVV10, PBEsol and the LDA: 7 values are off by a mean 27%, 31% and 21%, or with signs −23%, −31% and −19% (mark 20%). That misses.", "1/ε of rutile, titanates and BaZrO₃ under 50 K, in r²SCAN+rVV10, PBEsol and the LDA: 6 values are off by a mean 32%, 49% and 31%, or with signs −27%, −49% and −2.7% (mark 20%). That misses.", "1/ε between undoped oxides or their axes, in r²SCAN+rVV10, PBEsol and the LDA: 20 changes are off by 23%, 24% and 26% of their mean size (mark 50%); the sign is right in 20, 20 and 20 of 20 (mark 80%). That passes. Scored again afterwards, with each polar cell's own permittivity: 20 changes are off by 24%, 26% and 26% of their mean size; the sign is right in 20, 19 and 20 of 20.", "1/ε with doping or alloying, in rutile, perovskites and MgO, where Al in rutile has only a sign, in r²SCAN+rVV10, PBEsol and the LDA: 7 changes are off by 132%, 122% and 136% of their mean size (mark 50%); the sign is right in 8, 5 and 7 of 10 (mark 80%). That misses. Scored again afterwards, with each polar cell's own permittivity: 7 changes are off by 62%, 72% and 63% of their mean size; the sign is right in 8, 6 and 7 of 10.", "Anatase's soft mode under strain, with no measurement on strained rutile, in r²SCAN+rVV10, PBEsol and the LDA: 3 changes are off by 113%, 121% and 62% of their mean size (mark 50%); the sign is right in 3, 3 and 3 of 3 (mark 100%). That misses.", "SrTiO₃'s permittivity between ±1 MV/cm at room temperature, from a fit that is probably extrapolated, and which of two directions in rutile a field lowers more, in r²SCAN+rVV10, PBEsol and the LDA: 1 value is off by 39%, 54% and 17%, or with signs 39%, 54% and 17% (mark 30%); the sign is right in 1, 1 and 1 of 1 (mark 100%). That misses.", "Undoped oxides' soft modes at room temperature, in r²SCAN+rVV10, PBEsol and the LDA: 11 values are off by a mean 17%, 27% and 15%, or with signs −14%, −27% and −9% (mark 15%). That misses.", "Lattice constants from rutile to RuO₂, IrO₂ and SnO₂, in r²SCAN+rVV10, PBEsol and the LDA: 6 changes are off by 10%, 17% and 16% of their mean size (mark 20%); the sign is right in 6, 6 and 6 of 6 (mark 100%). That passes.", "Undoped oxides' lattice constants at room temperature, in r²SCAN+rVV10, PBEsol and the LDA: 12 values are off by a mean 0.2%, 0.3% and 1.2%, or with signs −0.2%, −0.3% and −1.2% (mark 0.5%). That passes.", "Undoped oxides' optical permittivity, which for the first method is PBEsol's on its structure, in r²SCAN+rVV10, PBEsol and the LDA: 7 values are off by a mean 15%, 16% and 15%, or with signs 15%, 16% and 15% (mark 10%). That misses.", "Undoped oxides' gaps, mostly optical ones, in HSE06, the dielectric-dependent hybrid, r²SCAN+rVV10, PBEsol and the LDA: 18 values are off by a mean 8%, 6%, 29%, 42% and 40%, or with signs −2.6%, 3.0%, −29%, −42% and −40% (mark 10%); 11 changes are off by 38%, 20%, 38%, 48% and 43% of their mean size (mark 50%); the sign is right in 10, 11, 10, 9 and 10 of 11 (mark 80%). That passes.", "Undoped rutile TiO₂ is much too soft here. Its permittivity in r²SCAN+rVV10 is about 270 along a and 440 along c, against a measured 90 and 167 at room temperature, and 115 and 251 at 4 K (Samara and Peercy). So it probably turns polar too readily with strain or dopants. In PBEsol even the stress-free crystal distorts, by its vibration at (½, ½, ¼), which the real one doesn't.", "A ferroelectric cell's permittivity is that of one frozen domain. So a dopant or strain that makes it more polar can lower it here, and yet raise it at room temperature, by bringing the Curie point nearer. No such permittivity has a check against measurements.", "A finer k-mesh moved a soft mode's force constant by up to 0.1 eV/Å² in rutile, anatase and SrTiO₃, which is about 3% of a permittivity of 100, and 30% of one of 1,000. Equivalent axes can differ by as much. Four cases were repeated whole on finer meshes, which moved their gaps by under 1%.", "In the first 63 repeats in Quantum ESPRESSO, with other potentials, PBEsol's 1/ε differed by a median 3%. Soft crystals differed more: KTaO₃'s permittivity was about 330 here and 2,500 there, and BaO's 109 and 75.", "A doped cell is one arrangement, and not an average over them. So the arrangement, and the cell's shape, can decide the sign of a change, and of a trend with the share.", "The learned potential slightly favours polar forms. Of the first 135 cells that were searched again from another seed, two ended lower, by 1 and 4 meV per formula unit. "], "static_permittivity_normal_to_the_film": {"r²SCAN+rVV10": 17.0, "PBEsol": 17.8, "LDA": 17.8}, "static_permittivity_along_a_b_c": {"r²SCAN+rVV10": [25.2, 25.2, 31.8], "PBEsol": [26.4, 26.4, 33.2], "LDA": [25.6, 25.6, 31.4]}, "mean_static_permittivity": {"r²SCAN+rVV10": 27.4, "PBEsol": 28.7, "LDA": 27.5}, "principal_static_permittivities": {"r²SCAN+rVV10": [17.0, 31.8, 33.5], "PBEsol": [17.8, 33.2, 35.0], "LDA": [17.8, 31.4, 33.4]}, "optical_permittivity_along_a_b_c": {"PBEsol on the r²SCAN+rVV10 structure": [5.57, 5.57, 6.24], "PBEsol": [5.52, 5.52, 6.22], "LDA": [5.65, 5.65, 6.33]}, "normal to the film": {"static_permittivity's_numerical_range": {"r²SCAN+rVV10": [16.8, 17.1], "PBEsol": [17.6, 18.0], "LDA": [17.6, 17.9]}, "permittivity_between_fields_of_±1_MV_per_cm": {"r²SCAN+rVV10": 17.0, "PBEsol": 17.8, "LDA": 17.7}, "polarisation_gained_in_each_field_uC_per_cm2": {"r²SCAN+rVV10": [1.41, 1.42], "PBEsol": [1.48, 1.49], "LDA": [1.47, 1.48]}, "energy_stored_in_each_field_J_per_cm3": {"r²SCAN+rVV10": [0.7, 0.71], "PBEsol": [0.74, 0.74], "LDA": [0.73, 0.74]}}, "soft_mode_along_a_b_c_per_cm": {"r²SCAN+rVV10": [275, 275, 275], "PBEsol": [198, 198, 266], "LDA": [271, 271, 274]}, "its_share_of_the_ions'_permittivity": {"r²SCAN+rVV10": [0.24, 0.24, 0.19], "PBEsol": [0.12, 0.12, 0.12], "LDA": [0.24, 0.24, 0.11]}, "the_cell's_lowest_and_highest_optical_vibration_per_cm": {"PBEsol": [70, 849]}, "gap_eV": {"r²SCAN+rVV10": 2.89, "PBEsol": 2.51, "LDA": 2.42, "HSE06": 4.14, "dielectric-dependent hybrid": 4.14}, "dielectric-dependent_hybrid's_share_of_exact_exchange": 0.173, "space_group": {"r²SCAN+rVV10": "Imm2, whose arrangement is itself polar", "PBEsol": "Imm2, whose arrangement is itself polar", "LDA": "Imm2, whose arrangement is itself polar"}, "a_b_c_A": {"r²SCAN+rVV10": [4.646, 4.646, 2.995], "PBEsol": [4.662, 4.662, 2.984], "LDA": [4.604, 4.604, 2.964]}, "angles_deg": {"r²SCAN+rVV10": [90.0, 90.0, 84.2], "PBEsol": [90.0, 90.0, 83.8], "LDA": [90.0, 90.0, 84.4]}, "volume_per_formula_unit_A3": {"r²SCAN+rVV10": 32.16, "PBEsol": 32.25, "LDA": 31.26}, "mean_polar_shift_of_Ti_along_a_b_c_A": {"r²SCAN+rVV10": [0.072, 0.072, 0.0], "PBEsol": [0.076, 0.076, 0.0], "LDA": [0.069, 0.069, 0.0]}, "polarisation_of_the_ions'_shifts_by_formal_charges_uC_per_cm2": {"r²SCAN+rVV10": 10.1, "PBEsol": 10.1, "LDA": 9.8}, "as_a_film": {"normal_along_a_b_c": [0.71, 0.71, 0.0], "mean_stress_in_the_plane_GPa": {"r²SCAN+rVV10": -10.2, "PBEsol": -9.3, "LDA": -10.3}, "energy_over_the_stress-free_cell_meV_per_formula_unit": {"r²SCAN+rVV10": 41.5, "PBEsol": 38.6, "LDA": 40.8}}, "what_explains_them_in_r²SCAN+rVV10": {"by_element": {"Ti": {"mean_bond_A": 1.889, "shortest_bond_A": 1.749, "coordination": 5.1, "largest_shift_A": 0.42, "mean_PBEsol_born_charge_along_a_b_c_e": [5.23, 5.23, 6.0]}, "Sc": {"mean_bond_A": 2.08, "shortest_bond_A": 2.041, "coordination": 5.8, "largest_shift_A": 0.14, "mean_PBEsol_born_charge_along_a_b_c_e": [4.13, 4.13, 4.99]}, "O": {"largest_shift_A": 0.16, "mean_PBEsol_born_charge_along_a_b_c_e": [-2.64, -2.64, -3.06]}}, "framework's_bonds": {"ideal": 45, "lost": 1, "new": 0}, "cations_on_the_sites_beside_each_anion_vacancy": ["Ti Ti Ti"], "valence_edge": {"over_the_mean_potential_at_the_oxygen_cores_eV": 122.55, "elements'_shares": {"O": 0.99}}, "conduction_edge": {"over_the_mean_potential_at_the_oxygen_cores_eV": 125.44, "elements'_shares": {"Ti": 0.87, "O": 0.1}}}, "changes": {"from": "rutile TiO₂ with 2 Sc for Ti and 1 O vacancy in 8 formula units, in the lowest arrangement found, as a (110) film at 0% biaxial strain", "1000 over the static permittivity normal to the film": {"r²SCAN+rVV10": 6.5, "PBEsol": 4.0, "LDA": 8.5, "methods_agree_on_the_sign": "yes"}, "1000 over the mean static permittivity": {"r²SCAN+rVV10": 10.2, "PBEsol": 9.9, "LDA": 9.7, "methods_agree_on_the_sign": "yes"}, "the permittivity between fields of ±1 MV/cm normal to the film": {"r²SCAN+rVV10": -2.1, "PBEsol": -1.4, "LDA": -3.2, "methods_agree_on_the_sign": "yes"}, "the gap, in eV": {"r²SCAN+rVV10": 0.2, "PBEsol": 0.19, "LDA": 0.16, "HSE06": 0.21, "dielectric-dependent hybrid": 0.26, "methods_agree_on_the_sign": "yes"}}, "r²SCAN+rVV10_structure": {"cell_A": [[4.874, 4.874, 0.0], [4.405, -4.405, 0.0], [-4.64, -0.235, -5.991]], "fractional_positions": {"Ti": "0.3622 0.8946 0.7892; 0.0730 0.6054 0.2108; 0.8851 0.3682 0.7364; 0.2986 0.2500 0.5000; 0.6487 0.1318 0.2636; 0.8083 0.7500 0.5000", "Sc": "0.9783 0.0003 0.0006; 0.4777 0.4997 0.9994", "O": "0.3752 0.1579 0.7307; 0.3752 0.5728 0.7307; 0.0715 0.7500 0.5000; 0.1445 0.3421 0.2693; 0.1445 0.9272 0.2693; 0.1715 0.4966 0.9932; 0.8539 0.0603 0.7282; 0.8539 0.6679 0.7282; 0.5612 0.2500 0.5000; 0.9422 0.2500 0.5000; 0.6256 0.4397 0.2718; 0.3041 0.0041 0.0083; 0.6783 0.0034 0.0068; 0.6256 0.8321 0.2718; 0.7958 0.4959 0.9917"}}, "notes_on_the_results": {"doubts": ["The dopants have one of several orientations to the film, the same at every strain. In the stress-free cell, PBEsol's permittivity is 19.2 normal to this plane, and 19.2 to 59.4 over the planes that are equivalent without dopants or distortions."]}, "run_times": ["a search with the learned potential PET-MAD, 2 runs (23 atoms): 68 to 118 s each on 16 vCPUs (AMD EPYC, Intel Xeon).", "a search with the learned potential PET-MAD (23 atoms): 119 s on 32 vCPUs (AMD EPYC).", "PBEsol relaxation in VASP, 4 runs (23 atoms): 179 to 350 s each on 16 vCPUs (AMD EPYC).", "PBEsol forces on displaced atoms in VASP, 8 runs (23 atoms): 686 to 1,159 s each on 16 vCPUs (AMD EPYC, Intel Xeon).", "r²SCAN+rVV10 relaxation in VASP, 2 runs (23 atoms): 896 to 907 s each on 16 vCPUs (Intel Xeon).", "PBEsol permittivity and Born charges by perturbation theory in VASP, 3 runs (23 atoms): 1,309 to 1,629 s each on 16 vCPUs (AMD EPYC).", "r²SCAN+rVV10 forces on displaced atoms in VASP, 9 runs (23 atoms): 672 to 1,021 s each on 16 vCPUs (AMD EPYC, Intel Xeon).", "r²SCAN+rVV10 relaxation under constant forces in VASP, 2 runs (23 atoms): 830 to 1,307 s each on 16 vCPUs (AMD EPYC).", "r²SCAN+rVV10 levels on a fine mesh in VASP (23 atoms): 527 s on 16 vCPUs (Intel Xeon).", "PBEsol relaxation under constant forces in VASP, 2 runs (23 atoms): 249 to 282 s each on 16 vCPUs (AMD EPYC).", "PBEsol levels on a fine mesh in VASP, 3 runs (23 atoms): 257 to 435 s each on 16 vCPUs (AMD EPYC).", "LDA relaxation in VASP, 2 runs (23 atoms): 331 to 409 s each on 16 vCPUs (AMD EPYC).", "LDA forces on displaced atoms in VASP, 5 runs (23 atoms): 228 to 974 s each on 16 vCPUs (AMD EPYC, Intel Xeon).", "LDA permittivity and Born charges by perturbation theory in VASP (23 atoms): 1,252 s on 16 vCPUs (AMD EPYC).", "LDA relaxation under constant forces in VASP, 2 runs (23 atoms): 264 to 308 s each on 16 vCPUs (AMD EPYC).", "LDA levels on a fine mesh in VASP (23 atoms): 401 s on 16 vCPUs (AMD EPYC).", "HSE06 single point in VASP, 2 runs (23 atoms): 526 to 594 s each on 32 vCPUs (AMD EPYC).", "dielectric-dependent hybrid single point in VASP (23 atoms): 672 s on 32 vCPUs (AMD EPYC)."]}